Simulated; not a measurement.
{"formula": "LaIrF6", "space_group": "P-31c", "property": "electric field gradients and quadrupole couplings", "method": {"name": "r²SCAN", "program": "dft", "known_error": "These runs use's own PAW data, which differ from the ground state's."}, "notes": ["The gradients are for atoms at rest. Vzz is the tensor's principal value of largest size. A coupling is the size of eQVzz/h, for the isotope's tabulated quadrupole moment Q (Stone, IAEA, INDC(NDS)-0833, 2021).", "Spin–orbit coupling is left out, which can move the gradients at and beside Ir. In our tests it moved some heavy elements' by next to nothing, and Bi's in Bi₂Se₃ by over half.", "The remaining notes are on the crystal's structure and ground state.", "In our tests on compounds of Rh, Ir, Pd, Pt or Au with oxygen or a halogen, the gap in r²SCAN was typically 30 to 50% narrower than HSE06's, which may itself be too wide.", "With spin–orbit coupling a gap in r²SCAN is usually too narrow, so it needn't be nearer the real one than the gap without."], "structure": {"cell": {"a": 5.308, "c": 10.363}, "sites": [["La", "2c", "1/3", "2/3", 0.25], ["Ir", "2b", 0, 0, 0], ["F", "12i", -0.0108, 0.2949, 0.1174]], "relaxed_in": "r²SCAN", "starting_structure": "a calculated one from the Alexandria database"}, "values": {"sites": {"La": {"Vzz_1e21_V_per_m2": -3.78, "asymmetry": 0.0, "isotope": "139La", "quadrupole_coupling_size_MHz": 18.8, "highest_NQR_line_MHz": 4.03}, "Ir": {"Vzz_1e21_V_per_m2": 1.86, "asymmetry": 0.0, "Vzz_axis": "along c", "isotope": "191Ir", "quadrupole_coupling_size_MHz": 36.7, "highest_NQR_line_MHz": 18.3}, "F": {"Vzz_1e21_V_per_m2": 14.4, "asymmetry": 0.09}}}, "ground_state": {"method": "r²SCAN", "program": "dft", "energy_above_hull_meV_per_atom": 92, "magnetic_order": "none"}, "notes_on_the_results": {"notes": ["By Löwdin's projections in the DFT code, Ir's d orbitals hold 7.13 electrons, and dxy + dx²−y² − (dxz + dyz)/2 − dz² is +0.11, with z along the axis of Vzz. These counts move charge from anions to cations, so they compare only between sites with like neighbours, and to about 0.03 electron. A positive imbalance makes Vzz more positive, but uneven p orbitals, which aren't counted, often outweigh it.", "The gradient at Ir is less sure than the known error says."]}, "run_times": {"this_property": ["r²SCAN single point with electric field gradients (16 atoms, 196 k-points): 44 s on 4 vCPUs (Intel Xeon).", "r²SCAN single point (16 atoms, 196 k-points): 14 s on 4 vCPUs (AMD EPYC).", "Together these used 3.9 vCPU-minutes."]}}